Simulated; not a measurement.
{"formula": "Ta2CrMn", "space_group": "Fm-3m", "property": "relaxed structure and formation energy", "method": {"name": "r²SCAN", "program": "our DFT code", "known_error": "On magnetic metals in our tests, it missed measured formation enthalpies by 0.08 eV per atom and volumes by 2% on average. Its competing phases and elements may have used any of our builds. Put on one zero, their energies agreed within 0.13 meV per atom in nine of ten, but about one magnetic run in fifty ended in another state."}, "notes": ["A learned potential took the relaxation's first steps, and DFT finished it. No distortion of lower symmetry was looked for, except any that an order of spins or orbitals brings, so the crystal may be unstable against one.", "The values with spin–orbit coupling rest on a further run, with no atom moved and the spins started along c. All the others leave it out. In our tests on six compounds, our DFT code and VASP differed by 0.01 eV per atom on average in the coupling's effect on the formation energy.", "The hull is built from a list of measured and predicted phases of these elements, in the same method. Most of those were relaxed by a learned potential and then loosely by DFT, which in a few left the potential's cell as it was.", "In our tests the cohesive energies of 22 transition metals missed by 0.4 eV per atom on average, and a compound carries its elements' errors in proportion.", "The states at the Fermi level are averaged over about 0.1 eV.", "The formation energy is relative to bcc Ta, antiferromagnetic bcc Cr and antiferromagnetic δ-Mn (lower in r²SCAN than its usual form).", "Our list of phases has no other structure of this formula, so none was compared.", "r²SCAN puts the magnetic metals Cr, Fe and Co too low in energy beside many of their compounds, so one that has been made can seem unstable, most of all where that element is among its competing phases. In our tests, the formation energies of CoSb, Co₂P, Zr₂Co, HfCo₂, FeGe, FeSi and Cr₃Si lay about 0.1 to 0.2 eV per atom above measured ones, but those of Pt's alloys with Cr or Fe (CrPt₃, FePt, FePt₃ and Fe₃Pt) lay about as far below.", "r²SCAN can give a metal moments that are too large, or that the real one lacks, and can choose the wrong order."], "structure": {"cell": {"a": 6.134}, "sites": [["Ta", "8c", 0.25, 0.25, 0.25], ["Cr", "4a", 0, 0, 0], ["Mn", "4b", 0.5, 0.5, 0.5]], "relaxed_in": "r²SCAN", "before_relaxation": {"source": "a calculated one from the Alexandria database", "space_group": "Fm-3m", "cell": {"a": 6.157}, "sites": [["Ta", "8c", 0.25, 0.25, 0.25], ["Cr", "4a", 0, 0, 0], ["Mn", "4b", 0.5, 0.5, 0.5]]}}, "values": {"formation_energy_eV_per_atom": -0.019, "energy_above_hull_meV_per_atom": 49, "cohesive_energy_eV_per_atom": 5.68, "band_gap_eV": 0.0, "states_at_fermi_level_per_eV_per_atom": 0.58, "unenhanced_sommerfeld_coefficient_mJ_per_K2_per_mol_of_atoms": 1.37, "density_g_per_cm3": 13.49, "volume_Å3_per_atom": 14.42, "magnetic_order": "ferromagnetic", "kind_of_order_is_decided_in_this_method": true, "net_moment_μB_per_formula_unit": 0.72, "formation_energy_with_spin_orbit_eV_per_atom": -0.031, "band_gap_with_spin_orbit_eV": 0.0, "states_at_fermi_level_with_spin_orbit_per_eV_per_atom": 0.58, "dimensions_of_bonding": 3, "is_polar": false, "nearest_neighbours_Å": {"Ta–Cr": 2.66, "Ta–Mn": 2.66}, "neighbours": {"Ta": "4 Cr at 2.66 Å, 4 Mn at 2.66 Å and 6 Ta at 3.07 Å", "Cr": "8 Ta at 2.66 Å and 6 Mn at 3.07 Å", "Mn": "8 Ta at 2.66 Å and 6 Cr at 3.07 Å"}, "lowest_mixture_of_other_formulas": [{"formula": "TaMn", "space_group": "Pm-3m", "share_of_atoms": 0.5, "formation_energy_eV_per_atom": -0.131, "structure_is_by_analogy": true}, {"formula": "Ta", "space_group": "P-42_1m", "share_of_atoms": 0.25, "formation_energy_eV_per_atom": -0.01, "lies_below_the_elements_reference": true, "structure_is_from": "the Materials Project"}, {"formula": "Cr", "share_of_atoms": 0.25}], "energy_above_that_mixture_meV_per_atom": 49}, "notes_on_the_results": {"notes": ["The relaxed crystal is itself among the listed phases, one built by analogy."]}, "run_times": {"relaxation_and_ground_state": ["The learned potential PET-OMat, first guess at the structure, which DFT may not use (4 atoms): 11 s on 4 vCPUs (AMD EPYC).", "Our DFT code, r²SCAN single point, 12 runs: from 5 s (4 atoms, 6×6×6 k-mesh, spin-polarised) to 54 s (16 atoms, 128 k-points, spin-polarised, light settings) on 4 vCPUs (Intel Xeon), summing to 5.2 min.", "Our DFT code, r²SCAN single point (16 atoms, 1,024 k-points, spin-polarised): 62 s on 16 vCPUs (Intel Xeon).", "Our DFT code, r²SCAN relaxation, 4 runs (4 atoms, 4 steps): from 7 s (9×9×9 k-mesh) to 17 s (16×16×16 k-mesh) on 4 vCPUs (Intel Xeon), summing to 53 s.", "Our DFT code, r²SCAN relaxation, 3 runs (spin-polarised, 4 steps): from 12 s (4 atoms, 16×16×16 k-mesh) to 25 s (16 atoms, 243 k-points) on 16 vCPUs (Intel Xeon), summing to 52 s.", "Our DFT code, r²SCAN single point, 4 runs (spin-polarised, light settings): from 21 s (4 atoms, 8×8×8 k-mesh) to 2.1 min (8 atoms, 256 k-points) on 4 vCPUs (Intel Xeon), summing to 5.2 min.", "Our DFT code, r²SCAN relaxation, 2 runs (8 atoms, 256 k-points, spin-polarised, 9 steps): 70 s to 1.9 min each on 16 vCPUs.", "Our DFT code, r²SCAN single point with band energies (4 atoms, 16×16×16 k-mesh, bands at 132 k-points, spin-polarised): 21 s on 4 vCPUs (Intel Xeon).", "Our DFT code, r²SCAN single point with density of states (4 atoms, 13×13×13 k-mesh, spin-polarised): 15 s on 4 vCPUs (Intel Xeon).", "Our DFT code, r²SCAN+SOC single point with density of states (4 atoms, 13×13×13 k-mesh): 12 s on 16 vCPUs (AMD EPYC).", "Together these used 2.2 vCPU-hours."]}}